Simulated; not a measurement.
{"title": "H₂O₂ breaking the Si–Si chain bond of (*Si)(*SiH)₂Si(OH), on Si(110), with one H on each top Si atom", "sort": "cleavage of a chain bond", "process": "chemical etching, by neutral molecules or atoms in a vacuum, with no ions, light or solvent", "equation": "(*Si)(*SiH)₂Si(OH) + H₂O₂(g) → (*Si)(*SiH)Si(OH)₂ + *SiH(OH)", "notation": "A star marks an atom that is bound to the rest of the solid, a dot a dangling bond, and (g) one molecule or atom in the gas.", "surface": "Si(110), with one H on each top Si atom. On the reacting Si atom, OH took the place of H.", "molecules": ["H₂O₂, hydrogen peroxide"], "series": [{"series": "A molecule breaks one of a surface atom's bonds (the proton's relay: none; the surface: Si(110), with one H on each top Si atom; the site: 1; the bond: to *SiH (a chain bond); the atom's end groups: (OH); the atom's bonds to the solid: 3)", "what_changes": "the etchant", "here": "H₂O₂"}, {"series": "A molecule breaks one of a surface atom's bonds (the etchant: H₂O₂; the proton's relay: none; the surface: Si(110), with one H on each top Si atom; the site: 1; the atom's end groups: (OH); the atom's bonds to the solid: 3; the kind of bond: one to the solid)", "what_changes": "the bond", "here": "to *SiH (a chain bond)"}, {"series": "A molecule breaks one of a surface atom's bonds (the etchant: H₂O₂; the proton's relay: none; the surface: Si(110), with one H on each top Si atom; the site: 1; the bond: to *SiH (a chain bond); the atom's bonds to the solid: 3)", "what_changes": "the atom's end groups", "here": "(OH)"}, {"series": "A molecule breaks one of a surface atom's bonds (the etchant: H₂O₂; the proton's relay: none; the atom's end groups: (OH); the atom's bonds to the solid: 3; the kind of bond: one to the solid)", "what_changes": "the surface and its site, and where an atom has unlike bonds the one that breaks", "here": "Si(110), with one H on each top Si atom; site 1; (*Si)(*SiH)₂Si(OH); bond to *SiH (a chain bond)"}, {"series": "A molecule breaks one of a surface atom's bonds (the etchant: H₂O₂; the proton's relay: none; the surface: Si(110), with one H on each top Si atom; the site: 1; the atom's end groups at first: (OH); the kind of bond: one to the solid; the earlier steps' gas: H₂O)", "what_changes": "the number of earlier steps on that atom, and where an atom has unlike bonds the one that breaks", "here": "0, (*Si)(*SiH)₂Si(OH), bond to *SiH (a chain bond)"}], "method": {"slab": "The slab was cut from the bulk crystal, with 5 atomic layers and an H-capped back. The lowest layer and its H are held. For this record DFT relaxed all but the 24 held atoms of the slab's 85 (Si₆₀H₂₄O), in a periodic cell of 11.53 by 10.87 Å at 90° (1.25 nm²) that is 22.5 Å high. The cell's sides and the held atoms' places were set beforehand, with our DFT code, another plane-wave PAW code.", "dft": "Plane-wave PAW DFT in VASP 6.6.1, with a cutoff of 500 eV, a 2×2 mesh of k-points shifted from Γ by 0.5 and 0.5 of a step, Gaussian smearing of 0.01 eV and a dipole correction. Each gas is one molecule in a box, at the same cutoff. The PAW datasets are VASP's H_GW, O_GW_new and Si, whose projectors are applied in real space on slabs. Structures were converged on r²SCAN+rVV10's own forces, to 0.03 eV/Å unless a doubt says otherwise, by our optimiser, in which a learned potential only chooses the next point. Each energy is then a single point from a fresh start, with its total moment held at a whole number. Where a closed shell on a slab had orbitals that polarise easily, or a narrow gap, a start with opposed moments was tried too, and a triplet if that won, if the gap was narrow or, in r²SCAN+rVV10, if one atom had filled and empty levels close together. A molecule with a small gap was tried at other total moments. Other methods began from r²SCAN+rVV10's moments, and on a slab kept an open shell's total. The lowest state is given, and that search can miss a lower one. The values in HSE06-D3(BJ), rev-vdW-DF2 and RPBE are such single points on r²SCAN+rVV10's structures, and not those methods' own minima or saddles. RPBE has no dispersion term, so can put a state that dispersion binds, as it does a large adsorbed molecule, far too high. Short launches in RPBE start each run, seed its spins, and print the charges of r²SCAN+rVV10's orbitals, which they then hold still. Their energies and forces, of which VASP can warn, aren't used. HSE06's exact exchange is on VASP's coarser grid (PRECFOCK = Fast), which by an estimate puts about 1% of such cases off by 0.02 to 0.05 eV, or over 10% of a small value.", "search": "Paths were searched with the potential PET-MAD (PET-MAD-S 1.6, learned from r²SCAN without spin), with D3(BJ) added. From 2 choices of reacting atoms it relaxed 80 poses with the bonds half made, tried to climb from 16 of them to saddles, and drove the bonds from 26 other starts, and found 0 paths. A path, or another reaction altogether, may exist. Beside those counts, a second search from 40 new starts, with another learned potential, offered DFT no further path. Paths that begin after some other reaction were refused. That was so for 2 of the first search's tries, so another reaction may come first. Products with no other broken bond were also sought from every side of the bond. A further try sought open lines along which to lead the etchant to the bond, but none looked promising in PET-MAD, so DFT followed none.", "zero_point_terms": "They are harmonic, from the vibrations of 15 atoms at and around the reacting bonds, with all the others held. DFT's are from central differences of 0.03 Å, which soften the turning of an X–H, so that a free H₂'s or HF's reads up to about 200i cm⁻¹. "}, "known_errors": ["Where 17 saddles from the same search were set against experiments, mostly for small molecules on silicon and metals, r²SCAN+rVV10's energy from the gas was off by 0.38 eV on average (70% of their mean size), and too low in 16. Against seven measured activation energies of eliminations from silanes, halodisilanes and germanes in the gas, r²SCAN+rVV10 with zero-point terms was off by 0.18 eV on average (8%), and missed our mark on the changes between like reactions (0.28 eV off, or about 100% of their mean size). On those molecules ωB97M-V (7%) and CCSD(T) (5%) met our marks. The highest step of one atom's removal didn't predict the measured activation energies of eight whole etches of Si and SiO₂, and missed our mark. Three of those, all by halogens or their atoms, had a stage for which no path to a stable product was found, and the other five were off by 0.8 eV on average (about 80%). These checks, and any counts of repeated searches, are from calculations in our DFT code, another code. The quickest 26 of 28 steps that were searched afresh in both codes had the same sort of outcome, though in one a search found only a part of the path. Their r²SCAN+rVV10 barriers and other energies differed by a mean 0.018 eV (under 2%), and by at most 0.05 eV but for two reaction energies (0.13 and 0.28 eV), whose searches probably found different products. The other 2 weren't compared.", "In a random 44 steps with a whole barrier, a harder search from another seed moved that by a mean 0.04 eV (3%), and lowered no highest saddle by over 0.05 eV, but in two it found only a barrier 0.3 or 0.5 eV (5 or 48%) higher. Of eight with a partial or stray path, it lowered one by 1.05 eV (75% of those barriers' mean). Of 11 with no barrier, it gave a saddle in one. ", "Energies are electronic ones, extrapolated to no smearing, with no zero-point, thermal or entropy terms and no spin–orbit coupling. They hold for this slab and coverage, and the slab's size wasn't varied for this case."], "doubts": ["In this step both of the molecule's halves form new bonds. A step in which one atom is taken and the rest escapes as a radical wasn't searched, and may be easier."], "reacting_bonds": {"mechanism_searched": "The reacting Si atom gains OH, and the Si atom from which it parts gains OH.", "where_the_product's_search_began": "directly", "bonds_to_form": ["Si49–O86", "Si56–O87"], "bonds_to_break": ["O86–O87", "Si49–Si56"]}, "outcome": "No path for this step was found, so the barrier is unknown. The search ended thus: “The search with the potential found no path.” The product is the lowest that a separate search with the potential found, relaxed by DFT. But a freer search for the etchant's first reaction there, which has a record of its own, did find a path on which this bond parts.", "values": [{"quantity": "barrier", "definition": "No path was found.", "eV": null}, {"quantity": "reaction energy", "definition": "The energy of the surface after the step less that of the reactants apart. It's negative where the step releases energy.", "eV": {"r²SCAN+rVV10": -4.2, "HSE06-D3(BJ)": -4.0, "rev-vdW-DF2": -3.84, "RPBE": -2.97}, "agreement": "The slab's 3 methods with dispersion agree on the sign, and span 0.36 eV, or 9% of r²SCAN+rVV10's value. RPBE, without dispersion, has the same sign as r²SCAN+rVV10.", "zero_point_term_to_add_eV": {"r²SCAN+rVV10": 0.1}}], "states": {"about": "All of these are r²SCAN+rVV10's, unless a key names another method. An atom's number is its place in the cell, and a bonded neighbour is any atom within about 1.3 times the sum of the covalent radii, which at a saddle can be a mere contact. Energies count from the surface before the step, with any arriving gas far away. Stiff vibrations are the harmonic ones above 1300 cm⁻¹, of the atoms around the reacting bonds alone. A slab's gap and edges are those of the whole thin slab at its k-points, surface states and underside included, so they aren't the material's own. Those points omit Γ, so they can overstate even the slab's gap, and serve only to compare states. Where a molecule has no bound empty level, its LUMO is a state of its box. The dipole is the whole cell's, and is positive where its positive end is on top. Bader's charges are left out where their basins were doubtful, and on a slab with covalent bonds between like atoms, where their signs can mislead. Hirshfeld's are on another scale, and are usually several times smaller. ", "in_order": [{"state": "the surface before the step", "is": "a minimum", "lengths_Å": {"Si49–Si56": 2.35}, "stiff_vibrations_per_cm": [2138, 2144, 2147, 3749], "bonded_neighbours_Å": {"Si49": "O84 1.66, Si58 2.34, Si56 2.35, Si46 2.36", "Si56": "H79 1.50, Si53 2.34, Si38 2.35, Si49 2.35"}, "hirshfeld_charges_e": {"Si49": 0.16, "Si56": 0.06}, "gap_eV": {"r²SCAN+rVV10": 2.07, "HSE06-D3(BJ)": 2.51}, "band_edges_from_the_vacuum_eV": {"r²SCAN+rVV10": {"highest_filled": -5.38, "lowest_empty": -3.31}, "HSE06-D3(BJ)": {"highest_filled": -5.63, "lowest_empty": -3.12}}, "dipole_e_Å": -0.05}, {"state": "the arriving gas", "is": "a molecule of H₂O₂", "lengths_Å": {"O86–O87": 1.45}, "stiff_vibrations_per_cm": [1326, 1430, 3721, 3733], "bonded_neighbours_Å": {"O86": "H88 0.97, O87 1.45", "O87": "H89 0.97, O86 1.45"}, "hirshfeld_charges_e": {"O86": -0.16, "O87": -0.16}, "homo_lumo_gap_eV": {"r²SCAN+rVV10": 5.91, "HSE06-D3(BJ)": 7.35}}, {"state": "the surface after the step", "is": "a minimum", "energy_eV": -4.2, "lengths_Å": {"Si49–O86": 1.65, "Si56–O87": 1.68, "O86–O87": 2.53, "Si49–Si56": 3.66}, "stiff_vibrations_per_cm": [2150, 2154, 2200, 3736, 3740, 3775], "bonded_neighbours_Å": {"Si49": "O86 1.65, O84 1.65, Si46 2.34, Si58 2.35", "Si56": "H79 1.49, O87 1.68, Si53 2.34, Si38 2.36", "O86": "H88 0.97, Si49 1.65", "O87": "H89 0.96, Si56 1.68"}, "hirshfeld_charges_e": {"Si49": 0.29, "Si56": 0.21, "O86": -0.25, "O87": -0.28}, "gap_eV": {"r²SCAN+rVV10": 2.05, "HSE06-D3(BJ)": 2.49}, "band_edges_from_the_vacuum_eV": {"r²SCAN+rVV10": {"highest_filled": -5.13, "lowest_empty": -3.08}, "HSE06-D3(BJ)": {"highest_filled": -5.39, "lowest_empty": -2.91}}, "dipole_e_Å": 0.1}]}, "structures": {"about": "Positions in Å of the reacting groups and the atoms that hold them, with the vacuum along +z. The minima and saddles are r²SCAN+rVV10's. The slab is periodic in its plane, so two bonded atoms may be printed a cell apart.", "the surface before the step": "Si38 3.84 6.80 12.95; Si46 5.77 2.73 12.95; Si49 5.76 4.07 14.89; Si53 1.92 4.09 14.87; Si56 3.85 5.43 14.86; Si58 7.68 5.42 14.88; H79 3.84 6.31 16.08; O84 5.83 3.13 16.25", "the surface after the step": "Si38 3.82 6.82 12.99; Si46 5.83 2.64 12.94; Si49 6.10 3.63 15.04; Si53 1.85 4.13 14.92; Si56 3.28 5.97 15.12; Si58 7.57 5.46 14.87; H79 2.32 7.01 15.57; O84 6.81 2.74 16.23; O86 4.54 3.60 15.59; O87 4.46 6.03 16.31; H88 4.46 3.88 16.51; H89 4.57 6.92 16.67"}, "run_times": ["relaxations with the learned potential PET-MAD and D3(BJ) (85 atoms): 46 s on 8 vCPUs (AMD EPYC).", "search for the step's paths with the learned potential PET-MAD and D3(BJ), 2 runs (89 atoms): 2,598 to 5,959 s each on 16 vCPUs (AMD EPYC).", "starts for a second search with the learned potential PET-MAD and D3(BJ), 2 runs (89 atoms): 134 to 314 s each on 8 vCPUs (AMD EPYC, Intel Xeon).", "searches for saddles and their ends with a learned potential, and not DFT, 2 runs (89 atoms): 213 to 236 s each on one shared H100.", "search for the lowest product with the learned potential PET-MAD and D3(BJ) (89 atoms): 444 s on 16 vCPUs (AMD EPYC).", "single points of a molecule or a capped cluster in HSE06-D3(BJ), ωB97M-V, r²SCAN+rVV10, in a triple-zeta basis, in PySCF, 4 runs (4 to 25 atoms): 19 to 360 s each on 8 vCPUs (AMD EPYC, Intel Xeon).", "CCSD(T) of a molecule or a capped cluster in a triple-zeta basis, with MP2 in a quadruple-zeta one, in PySCF, 3 runs (21 to 25 atoms): 346 to 1,753 s each on 16 vCPUs (AMD EPYC).", "CCSD(T) of a molecule or a capped cluster in a triple-zeta basis, with MP2 in a quadruple-zeta one, in PySCF (4 atoms): 10 s on 8 vCPUs (AMD EPYC).", "search for open lines to the bond with the learned potential PET-MAD and D3(BJ) (89 atoms): 727 s on 16 vCPUs (AMD EPYC).", "search for an intact product with the learned potential PET-MAD and D3(BJ) (89 atoms): 621 s on 16 vCPUs (AMD EPYC)."]}